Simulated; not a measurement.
{"material": "amorphous Si₆₂Al₃₈ oxide", "family": "silicate glasses and oxynitrides", "design": {"base": "Al", "second": "Si", "second_percent": 62, "third": null, "third_percent": 0, "fourth": null, "fourth_percent": 0, "nitrogen": 0}, "nominal_atomic_percent": {"Al": 13.52, "O": 64.41, "Si": 22.06}, "method": "One cell of this glass, which learned potentials quenched from the melt and DFT then relaxed. One cell's values scatter about the glass's. Springs kept the hot anions from pairing. So fast a quench leaves more disorder than a real glass has, and the composition may really crystallise or unmix. VASP then calculated the cells in r²SCAN+rVV10 at one k-point, without spin. A cell counts as relaxed if no force is over 0.15 eV/Å. A learned potential proposes how the ions follow a strain or a field, and directions in which it slides are pinned. That can leave one cell's modulus a fifth too high. The moduli are Voigt's averages, an upper bound. Neighbours are counted within 1.32 times the cation's usual distance to its three nearest anions, and their means are over the cations. The mean bond length averages each kind of bond's median. The formation energy is from the elements' crystals and molecules, whose runs had their own cutoff and k-meshes, with no correction. The electrons' responses are plain r²SCAN's. The spectrum is of independent electrons on a finer mesh, with the empty bands raised by HSE06's shift. Tauc's line is fitted where α is 30,000 to 200,000 per cm, and no gap is given where it ends well below the cells' lowest transitions. The index is at 633 nm, from ε∞ in a finite field, with that spectrum's dispersion.", "check_against_measurements": {"summary": "Against measurements on dense films and bulk glasses of oxides and oxynitrides, this method's mean error, and its root-mean-square error in a change, were: density 1% low and 5% (45 cases); Young's modulus 18% low and 21% (29 cases); index 1% high and 3% (34 cases); dielectric constant κ 3% low and 37% (76 cases); Tauc gap 13% low and 23% (31 cases, and 1 with no value). Over amorphous materials of all sorts, they were 1% high and 2% for 50 bond lengths, and 1% high and 13% for 53 coordination numbers. No formation energy or thermal conductivity was compared.", "properties": {"density": {"bar": "met", "least_change_taken_as_resolved": "12%"}, "Young's modulus": {"bar": "missed, with an error in a change of 21% (23% among films), against a bar of 11% and 64% for predicting no change", "least_change_taken_as_resolved": "26%"}, "refractive index": {"bar": "missed, with an error in a change of 4.1% among films, against a bar of 3.5% and 19% for predicting no change", "least_change_taken_as_resolved": "7%"}, "dielectric constant κ": {"bar": "missed, with an error in a change of 37% (45% among films), against a bar of 15% and 90% for predicting no change", "least_change_taken_as_resolved": "57%"}, "Tauc gap": {"bar": "missed, with an error in a change of 23%, against a bar of 9% and 39% for predicting no change", "least_change_taken_as_resolved": "26%"}, "mean bond length": {"bar": "missed, with an error in a change of 2.7% among films, against a bar of 2% and 22% for predicting no change", "least_change_taken_as_resolved": "4%"}, "mean coordination number": {"bar": "missed, with an error in a change of 13% (15% among films), against a bar of 10% and 69% for predicting no change", "least_change_taken_as_resolved": "17%"}}}, "atoms_in_the_cell": {"Al": 14, "O": 67, "Si": 23}, "density_g_per_cm3": 2.241, "youngs_modulus_gpa": 68.135, "mean_coordination": 4.027, "mean_bond_length_angstrom": 1.671, "formation_energy_ev_per_atom": -3.007, "bulk_modulus_gpa": 46.331, "shear_modulus_gpa": 27.148, "failures": [], "structure_from_the_learned_potential": {"cubic_cell_side_angstrom": 11.591, "positions_angstrom": {"Al": [[6.975, 0.335, 3.154], [4.793, 2.036, 7.924], [0.188, 11.076, 8.834], [7.331, 5.003, 7.411], [3.483, 7.203, 3.904], [3.052, 6.789, 7.144], [4.493, 11.582, 5.631], [6.918, 0.775, 5.824], [0.034, 1.484, 3.12], [1.741, 1.393, 7.985], [0.419, 11.175, 5.613], [11.562, 2.659, 5.963], [2.679, 0.995, 10.384], [4.88, 9.758, 2.498]], "O": [[6.426, 9.972, 11.401], [1.466, 10.075, 4.823], [2.687, 2.198, 0.008], [1.388, 10.04, 0.556], [8.282, 1.433, 8.792], [10.272, 2.977, 9.685], [10.227, 4.199, 0.433], [5.903, 11.515, 4.582], [2.544, 5.292, 6.44], [2.58, 6.658, 2.555], [5.721, 11.397, 1.883], [10.866, 8.446, 0.417], [4.962, 6.492, 4.31], [2.271, 6.861, 8.709], [1.537, 2.79, 6.907], [8.322, 0.17, 4.382], [6.65, 5.754, 8.751], [9.671, 1.682, 0.351], [8.382, 9.142, 4.712], [10.88, 2.966, 2.819], [10.427, 10.512, 5.668], [3.361, 0.894, 4.683], [5.932, 2.595, 9.091], [6.95, 2.473, 5.584], [8.571, 3.912, 7.813], [10.408, 10.882, 11.58], [8.803, 8.639, 2.103], [4.537, 6.607, 10.081], [3.721, 10.181, 6.213], [2.66, 3.399, 4.652], [6.422, 9.185, 2.969], [8.083, 11.211, 6.73], [3.963, 2.558, 2.462], [0.297, 9.686, 9.806], [3.433, 11.174, 10.917], [3.896, 9.373, 1.186], [10.665, 0.243, 2.402], [3.332, 1.464, 8.744], [6.369, 8.292, 9.273], [10.133, 11.24, 8.422], [1.018, 11.532, 7.259], [4.727, 7.118, 7.491], [2.379, 6.305, 11.428], [9.276, 6.467, 0.739], [7.002, 5.679, 5.922], [4.168, 3.236, 6.868], [3.752, 9.076, 3.778], [7.972, 3.212, 10.749], [10.45, 2.135, 7.194], [2.706, 7.754, 5.551], [7.498, 6.874, 3.663], [5.457, 0.721, 6.946], [1.76, 1.831, 2.63], [6.416, 4.421, 3.745], [11.209, 4.114, 5.148], [1.062, 0.885, 9.567], [2.919, 8.671, 10.452], [8.828, 3.576, 4.347], [7.728, 10.467, 9.261], [8.138, 11.462, 1.423], [10.077, 5.38, 2.953], [6.652, 0.953, 11.057], [0.252, 1.232, 4.882], [8.463, 8.514, 10.959], [7.089, 2.039, 2.956], [2.175, 4.287, 1.501], [0.303, 6.053, 1.291]], "Si": [[8.599, 11.381, 8.318], [10.268, 4.043, 3.833], [7.301, 3.123, 4.119], [8.921, 10.548, 5.264], [9.487, 2.731, 8.296], [2.975, 7.088, 10.139], [10.402, 5.506, 1.375], [6.691, 11.355, 0.56], [1.905, 5.888, 1.318], [3.051, 2.127, 3.753], [9.765, 0.265, 1.09], [7.768, 8.42, 3.352], [5.549, 6.924, 8.856], [9.32, 8.062, 0.67], [2.845, 9.361, 5.161], [2.811, 3.772, 6.235], [9.562, 3.067, 11.159], [2.933, 9.802, 11.588], [11.584, 9.74, 11.379], [7.237, 9.223, 10.205], [7.099, 2.087, 10.008], [6.435, 5.891, 4.431], [2.674, 2.792, 1.453]]}}, "structure_relaxed_by_dft": {"cubic_cell_side_angstrom": 11.58, "positions_angstrom": {"Al": [[6.965, 0.323, 3.144], [4.795, 2.035, 7.909], [0.19, 11.062, 8.826], [7.312, 4.979, 7.391], [3.485, 7.206, 3.902], [3.033, 6.789, 7.133], [4.498, 11.563, 5.635], [6.918, 0.777, 5.808], [0.04, 1.485, 3.111], [1.748, 1.384, 7.976], [0.424, 11.17, 5.601], [11.551, 2.654, 5.955], [2.689, 0.998, 10.368], [4.882, 9.768, 2.505]], "O": [[6.403, 9.958, 11.392], [1.469, 10.066, 4.811], [2.695, 2.202, 0.001], [1.391, 10.052, 0.555], [8.263, 1.43, 8.785], [10.26, 2.952, 9.676], [10.213, 4.191, 0.434], [5.893, 11.499, 4.574], [2.532, 5.283, 6.446], [2.579, 6.665, 2.556], [5.691, 11.401, 1.878], [10.872, 8.432, 0.422], [4.95, 6.474, 4.314], [2.246, 6.892, 8.694], [1.538, 2.774, 6.893], [8.306, 0.174, 4.383], [6.616, 5.719, 8.728], [9.649, 1.671, 0.351], [8.379, 9.136, 4.716], [10.902, 2.98, 2.807], [10.425, 10.51, 5.662], [3.359, 0.881, 4.681], [5.921, 2.6, 9.081], [6.926, 2.478, 5.569], [8.546, 3.891, 7.802], [10.393, 10.865, 11.578], [8.809, 8.64, 2.103], [4.504, 6.581, 10.062], [3.717, 10.168, 6.226], [2.656, 3.393, 4.639], [6.44, 9.225, 2.96], [8.085, 11.206, 6.726], [3.976, 2.545, 2.464], [0.301, 9.667, 9.794], [3.453, 11.178, 10.921], [3.889, 9.369, 1.207], [10.645, 0.247, 2.412], [3.337, 1.461, 8.73], [6.359, 8.258, 9.284], [10.122, 11.242, 8.44], [1.013, 11.519, 7.249], [4.706, 7.118, 7.484], [2.344, 6.322, 11.418], [9.264, 6.464, 0.734], [7.009, 5.671, 5.904], [4.165, 3.222, 6.843], [3.771, 9.076, 3.79], [7.961, 3.217, 10.74], [10.438, 2.122, 7.178], [2.708, 7.746, 5.543], [7.474, 6.885, 3.642], [5.466, 0.72, 6.939], [1.765, 1.828, 2.62], [6.436, 4.425, 3.712], [11.208, 4.113, 5.143], [1.071, 0.874, 9.559], [2.934, 8.678, 10.449], [8.835, 3.529, 4.343], [7.71, 10.448, 9.247], [8.116, 11.442, 1.429], [10.029, 5.373, 2.956], [6.654, 0.949, 11.043], [0.263, 1.233, 4.871], [8.463, 8.526, 10.954], [7.079, 2.027, 2.942], [2.204, 4.292, 1.503], [0.297, 6.027, 1.323]], "Si": [[8.588, 11.37, 8.32], [10.262, 4.036, 3.831], [7.297, 3.114, 4.101], [8.916, 10.545, 5.267], [9.475, 2.718, 8.284], [2.953, 7.096, 10.129], [10.377, 5.494, 1.382], [6.666, 11.343, 0.559], [1.9, 5.887, 1.323], [3.054, 2.116, 3.748], [9.742, 0.258, 1.098], [7.769, 8.428, 3.349], [5.53, 6.903, 8.847], [9.321, 8.058, 0.67], [2.848, 9.356, 5.163], [2.803, 3.762, 6.224], [9.55, 3.058, 11.149], [2.942, 9.807, 0.007], [11.577, 9.731, 11.369], [7.221, 9.21, 10.2], [7.087, 2.094, 10.0], [6.433, 5.887, 4.415], [2.691, 2.792, 1.45]]}}, "run_times": ["melt and quench on the learned potential PET-MAD-S 1.6, 2 runs (101 atoms): 3,307 to 3,477 s each on 4 vCPUs (Intel Xeon).", "r²SCAN+rVV10 relaxation in VASP, 6 runs (101 to 104 atoms): 193 to 705 s each on 16 vCPUs (AMD EPYC).", "r²SCAN response to a field in VASP, 4 runs (101 to 104 atoms): 672 to 1,822 s each on 16 vCPUs (AMD EPYC, Intel Xeon).", "r²SCAN response to a field in VASP (again, by damped steps, as the Born charges had missed their sum rule), 3 runs (101 to 104 atoms): 1,246 to 2,626 s each on 16 vCPUs (AMD EPYC, Intel Xeon).", "r²SCAN+rVV10 force constants in VASP, 4 runs (101 to 104 atoms): 459 to 952 s each on 16 vCPUs (AMD EPYC).", "r²SCAN+rVV10 elastic constants in VASP, 6 runs (101 to 104 atoms): 688 to 1,533 s each on 16 vCPUs (AMD EPYC).", "HSE06 levels in VASP, 4 runs (101 to 104 atoms): 104 to 144 s each on 16 vCPUs (AMD EPYC, Intel Xeon).", "r²SCAN optical spectrum in VASP, 4 runs (101 to 104 atoms): 333 to 836 s each on 16 vCPUs (AMD EPYC, Intel Xeon).", "melt and quench on the learned potential PET-MAD-S 1.6 (with VASP's single points, to correct its pressure), 4 runs (104 atoms): 5,694 to 7,646 s each on 4 vCPUs (AMD EPYC)."]}